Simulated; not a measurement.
{"subject": "A step of wet etching: the Si–F bond of Si(OSiH₃)₃–F, attacked in water by H₃O⁺ (hydrolysis), with 3 further water molecules", "context": "The cluster is a free molecule that stands for one site of fluorinated SiO₂, with no lattice to hold it. The etchant is met in acid baths. Clusters and etchants are crossed systematically, so this needn't be a workable etch, and one step's rate isn't a film's etch rate.", "cluster_smiles": "[SiH3]O[Si:1](O[SiH3])(O[SiH3])[F:2]", "etchant_smiles": "[OH3+:3]", "numbered_atoms": "1 is the centre, 2 leaves it, and 3 or an atom like it attacks. Protons on N, O, S and halogens are free to move, so the names are of the starting forms.", "total_charge": 1, "method": {"search": "A learned potential (OrbMol-v2), with a correction for the solvent that we fitted to DFT, searched at random for the complexes, intermediates and saddles, with protons passing directly or by way of the other molecules. It kept only paths on which the named etchant breaks the named bond, though a water may bind the centre too, and which leave the cluster's other bonds whole. So an attack by another of the molecules, on another bond or on a capping group may be faster. Most of that search ran on a quicker network that we taught to copy the potential, which then refined the lowest. All structures are closed shells, so no path by way of radicals, or of the solid's own electrons and holes, was searched.", "structures_and_vibrations": "B3LYP-D4 in PySCF, in a C-PCM continuum of water with SMD's radii (but at least 2 Å for metals), then converged the lowest candidates, followed each saddle downhill to both its ends by relaxations in short steps, and gave the vibrations, by differences of its forces. Its basis is def2-SVP on H to F, and def2-TZVP on heavier atoms without the main groups' f functions, with diffuse functions on N, chalcogens and halogens. Every structure, vibration and energy here is from DFT or beyond. ", "energies": "Final energies are single points by PySCF, in the def2-TZVPD basis with density fitting, in SMD's continuum of water at 25 °C, with SMD18's radii for Br and I and at least 2 Å for each metal. Elements past Kr have def2's scalar-relativistic core potentials, and there is no other relativity, no spin–orbit coupling and no counterpoise correction. The second continuum is C-PCM, with 1.2 times the van der Waals radii (1.32 Å for H, and at least 2.4 Å for metals) and no surface tensions. The values in a vacuum are on the same structures. There most ions with two or more negative charges don't bind their last electrons, which only the basis holds in. CCSD(T) is a composite estimate of its basis limit in a vacuum, with ωB97M-V's solvation energy added: Hartree–Fock in quadruple zeta, MP2's correlation extrapolated from triple and quadruple zeta (both by PySCF), and Psi4's DLPNO-CCSD(T) less its local MP2 in triple zeta, with its normal cut-offs, but for a tight one on pairs and looser ones on triples. The bases are jun-cc-pV(n+d)Z for H, B to F and Al to Cl, cc-pwCVnZ for the d block, and aug-cc-pwCVnZ less its highest diffuse shell for the heavier p block, with core potentials from Cu on. The d block's outer cores and the heavier p block's d shells are correlated, and other cores are frozen. On 14 small reactions of ours, the local approximation was 0.014 eV (0.6% of their mean size) from canonical CCSD(T) on average, and at most 0.04 eV (3%), and bound every complex a little too weakly.", "charges_and_bond_orders": "Charges, Wiberg's bond orders (both in intrinsic atomic orbitals) and frontier levels are ωB97M-V's in SMD. Atoms are numbered by their lines in that point's own structure, and angles are in degrees.", "free_energies": "A free energy adds to each method's energy the zero-point and thermal terms of a rigid rotor and harmonic oscillator, with Grimme's free-rotor entropy for soft modes, at 1 mol/L. Each state is the lowest arrangement that was found for it, with no symmetry number or entropy of conformers, so values are for one bond. Changes of conformer and of hydrogen bonds, the moves of protons away from an intermediate's centre or within the reactants' and products' complexes, and a metal's uptake of water are all taken to be fast.", "barriers_and_rates": "The barrier is the largest rise in free energy along the path, from the separate reactants, their complex, or any intermediate that is reached before that rise's top. B3LYP-D4, with estimated thermal terms, judges which minima off the path are so reached. But where such a minimum seemed deep enough to raise the barrier, and its way in lay within about 30 kJ/mol of that top, ωB97M-V at 25 °C settles it for all methods. Every method's barrier is along the path that is lowest by ωB97M-V, which needn't be its own lowest. Rates are Eyring's, with no tunnelling or recrossing. The continuum is that of pure water at 25 °C at every temperature, which is a rough stand-in for a hot or concentrated bath, and its own entropy is counted in the energy. Bringing molecules together costs a gas's entropy here, so a barrier from the separate reactants probably grows too fast with temperature, by roughly 15 kJ/mol in 100 K, and these rates give no reliable activation energy."}, "known_errors": "These calculations missed their check against measurements, in every method. On 31 measured rates of molecules in water, ωB97M-V's barriers are 13 kJ/mol (17%) off on average, which is over a hundredfold in rate. It orders 49 of 53 clearly different pairs of molecules' rates rightly, but its differences are about as far off as the measured ones are large. Against 19 etch rates of Si, Ge and their compounds, each taken as one site's barrier, it's 27 kJ/mol (30%) off, and orders only 16 of 21 clear pairs rightly, so it doesn't predict selectivities. Its 22 activation energies are 30 kJ/mol (51%) too low on average. No molecule tested an oxidation, fluoride's attack on Si, or any bond of Si or Ge but Si–O, and nothing tested HfO₂, ZrO₂, a low-k film or any III–V compound but AlN. H₃O⁺ has to stay beside the bond, and one of its own few waters attacks, so its barrier is probably higher than in a bath. Water's own path also runs in such a bath, so a barrier above water's doesn't mean that this etchant slows the step. In our own tests, three new searches in place of the one, with an earlier and less thorough way of following them up, moved 102 barriers by 4 kJ/mol (6%) on average, 13 of them by over 10, and by at most 26. Converging and vibrating the structures again in a triple-zeta basis on every atom moved 21 smaller cases' barriers by 1.2 kJ/mol (1.4%) on average, and by at most 4. The forces leave out the grid's response. Adding it, on a finer grid, moved 34 structures' free energies by 0.3 kJ/mol on average (0.4% of a typical barrier), and by at most 3.", "separate_reactants": {"about": "The zero of every level is the cluster alone at 1 mol/L, and the etchant together with its waters at 1 mol/L, each in the continuum.", "cluster": {"centre": "Si2", "centre's_charge": 2.02, "centre's_neighbours": [{"atoms": "Si2–F1", "group": "F, which leaves", "length_ang": 1.605, "bond_order": 0.63, "charge": -0.58, "hydrogen_bonds_accepted": 0}, {"atoms": "Si2–O3", "group": "O(Si)", "length_ang": 1.606, "bond_order": 0.75, "charge": -1.02, "hydrogen_bonds_accepted": 0, "angle_from_the_leaving_atom": 107}, {"atoms": "Si2–O5", "group": "O(Si)", "length_ang": 1.606, "bond_order": 0.75, "charge": -1.02, "hydrogen_bonds_accepted": 0, "angle_from_the_leaving_atom": 107}, {"atoms": "Si2–O7", "group": "O(Si)", "length_ang": 1.605, "bond_order": 0.75, "charge": -1.02, "hydrogen_bonds_accepted": 0, "angle_from_the_leaving_atom": 107}], "highest_filled_eV": -11.24, "lowest_empty_eV": 0.705}, "etchant_with_its_waters": {"molecules": "H₃O⁺ + 3 H₂O", "highest_filled_eV": -12.24, "imaginary_modes_counted_as_real_per_cm": ["30i"]}}, "mechanism": "associative: the centre takes a new group, and the bond breaks afterwards", "lowest_path_found": [{"point": "the reactants' complex", "molecules": "Si₄H₉O₃F + H₃O⁺ + 3 H₂O", "energy_without_thermal_terms_by_ωB97M-V_kJ_per_mol": -26.2, "centre": "Si3", "centre's_charge": 2.0, "centre's_neighbours": [{"atoms": "Si3–F8", "group": "F, which leaves", "length_ang": 1.605, "bond_order": 0.64, "charge": -0.57, "hydrogen_bonds_accepted": 0}, {"atoms": "Si3–O2", "group": "O(Si)", "length_ang": 1.612, "bond_order": 0.75, "charge": -1.01, "hydrogen_bonds_accepted": 1, "angle_from_the_leaving_atom": 108}, {"atoms": "Si3–O4", "group": "O(Si)", "length_ang": 1.612, "bond_order": 0.75, "charge": -1.01, "hydrogen_bonds_accepted": 1, "angle_from_the_leaving_atom": 108}, {"atoms": "Si3–O6", "group": "O(Si)", "length_ang": 1.613, "bond_order": 0.75, "charge": -1.01, "hydrogen_bonds_accepted": 1, "angle_from_the_leaving_atom": 108}]}, {"point": "saddle 1", "what": "Between the two ends of its descents, Si3–O9 forms.", "unstable_mode_per_cm": "111i", "that_mode_mostly_changes": ["Si3–O9"], "free_energy_at_25_C_kJ_per_mol": {"ωB97M-V": 78.8, "PBE0-D3(BJ)": 82.9, "r²SCAN-D4": 77.3, "CCSD(T)": 88.0, "ωB97M-V in C-PCM": 86.6}, "energy_without_thermal_terms_by_ωB97M-V_kJ_per_mol": 4.1, "centre": "Si3", "centre's_charge": 1.95, "centre's_neighbours": [{"atoms": "Si3–F8", "group": "F, which leaves", "length_ang": 1.655, "bond_order": 0.56, "charge": -0.6, "hydrogen_bonds_accepted": 0}, {"atoms": "Si3–O2", "group": "O(Si)", "length_ang": 1.615, "bond_order": 0.75, "charge": -1.01, "hydrogen_bonds_accepted": 0, "angle_from_the_leaving_atom": 100}, {"atoms": "Si3–O4", "group": "O(Si)", "length_ang": 1.62, "bond_order": 0.74, "charge": -1.01, "hydrogen_bonds_accepted": 0, "angle_from_the_leaving_atom": 99}, {"atoms": "Si3–O6", "group": "O(Si)", "length_ang": 1.638, "bond_order": 0.7, "charge": -1.0, "hydrogen_bonds_accepted": 1, "angle_from_the_leaving_atom": 99}, {"atoms": "Si3–O9", "group": "OH₂", "length_ang": 2.341, "bond_order": 0.19, "charge": -0.74, "hydrogen_bonds_accepted": 0, "angle_from_the_leaving_atom": 179}]}, {"point": "intermediate 1", "what": "an adduct", "molecules": "Si₄H₁₁O₄F + H₃O⁺ + 2 H₂O", "free_energy_at_25_C_kJ_per_mol": {"ωB97M-V": 74.9, "PBE0-D3(BJ)": 78.0, "r²SCAN-D4": 72.2, "CCSD(T)": 86.3, "ωB97M-V in C-PCM": 87.9}, "energy_without_thermal_terms_by_ωB97M-V_kJ_per_mol": -6.3, "centre": "Si3", "centre's_charge": 1.92, "centre's_neighbours": [{"atoms": "Si3–F8", "group": "F, which leaves", "length_ang": 1.682, "bond_order": 0.53, "charge": -0.61, "hydrogen_bonds_accepted": 0}, {"atoms": "Si3–O2", "group": "O(Si)", "length_ang": 1.637, "bond_order": 0.72, "charge": -1.01, "hydrogen_bonds_accepted": 0, "angle_from_the_leaving_atom": 95}, {"atoms": "Si3–O4", "group": "O(Si)", "length_ang": 1.653, "bond_order": 0.68, "charge": -1.0, "hydrogen_bonds_accepted": 1, "angle_from_the_leaving_atom": 94}, {"atoms": "Si3–O6", "group": "O(Si)", "length_ang": 1.635, "bond_order": 0.72, "charge": -1.01, "hydrogen_bonds_accepted": 0, "angle_from_the_leaving_atom": 96}, {"atoms": "Si3–O11", "group": "OH₂", "length_ang": 2.022, "bond_order": 0.31, "charge": -0.69, "hydrogen_bonds_accepted": 0, "angle_from_the_leaving_atom": 179}]}, {"point": "saddle 2", "what": "Between the two ends of its descents, Si3–F8 breaks, H27 moves from O11 to F8 and H29 moves from O12 to O10.", "unstable_mode_per_cm": "237i", "that_mode_mostly_changes": ["Si3–F8", "F8–H27", "O11–H27"], "free_energy_at_25_C_kJ_per_mol": {"ωB97M-V": 108.6, "PBE0-D3(BJ)": 109.4, "r²SCAN-D4": 103.1, "CCSD(T)": 123.7, "ωB97M-V in C-PCM": 120.4}, "energy_without_thermal_terms_by_ωB97M-V_kJ_per_mol": 41.1, "centre": "Si3", "centre's_charge": 1.93, "centre's_neighbours": [{"atoms": "Si3–F8", "group": "F, which leaves", "length_ang": 2.303, "bond_order": 0.16, "charge": -0.57, "hydrogen_bonds_accepted": 1}, {"atoms": "Si3–O2", "group": "O(Si)", "length_ang": 1.621, "bond_order": 0.73, "charge": -1.0, "hydrogen_bonds_accepted": 1, "angle_from_the_leaving_atom": 84}, {"atoms": "Si3–O4", "group": "O(Si)", "length_ang": 1.604, "bond_order": 0.78, "charge": -1.0, "hydrogen_bonds_accepted": 0, "angle_from_the_leaving_atom": 82}, {"atoms": "Si3–O6", "group": "O(Si)", "length_ang": 1.607, "bond_order": 0.77, "charge": -1.0, "hydrogen_bonds_accepted": 0, "angle_from_the_leaving_atom": 81}, {"atoms": "Si3–O12", "group": "OH₂", "length_ang": 1.758, "bond_order": 0.51, "charge": -0.71, "hydrogen_bonds_accepted": 0, "angle_from_the_leaving_atom": 175}], "other_changing_bonds": [{"atoms": "F8–H27", "length_ang": 1.169, "bond_order": 0.38}, {"atoms": "O10–H29", "length_ang": 1.387, "bond_order": 0.27}, {"atoms": "O11–H27", "length_ang": 1.179, "bond_order": 0.45}, {"atoms": "O12–H29", "length_ang": 1.079, "bond_order": 0.55}]}, {"point": "the products' complex", "molecules": "Si₄H₁₀O₄ + HF + H₃O⁺ + 2 H₂O", "energy_without_thermal_terms_by_ωB97M-V_kJ_per_mol": 3.8, "centre": "Si3", "centre's_charge": 1.96, "centre's_neighbours": [{"atoms": "Si3–F8", "group": "FH, which leaves", "length_ang": 4.479, "bond_order": 0, "charge": -0.55, "hydrogen_bonds_accepted": 1}, {"atoms": "Si3–O2", "group": "O(Si)", "length_ang": 1.61, "bond_order": 0.76, "charge": -1.01, "hydrogen_bonds_accepted": 0}, {"atoms": "Si3–O4", "group": "O(Si)", "length_ang": 1.614, "bond_order": 0.75, "charge": -1.01, "hydrogen_bonds_accepted": 0}, {"atoms": "Si3–O6", "group": "O(Si)", "length_ang": 1.609, "bond_order": 0.75, "charge": -1.01, "hydrogen_bonds_accepted": 0}, {"atoms": "Si3–O12", "group": "OH", "length_ang": 1.656, "bond_order": 0.69, "charge": -0.85, "hydrogen_bonds_accepted": 2}]}], "barrier": {"range_over_the_methods_kJ_per_mol": 20.6, "that_range_as_percent_of_ωB97M-V's_barrier": 19, "by_ωB97M-V_it_runs": "from the separate reactants to saddle 2", "its_parts_by_ωB97M-V_kJ_per_mol": {"energy_in_a_vacuum": 31.1, "the_continuum": 10.0, "zero_point_energy": 3.1, "thermal_enthalpy": -5.7, "minus_T_times_entropy": 70.1}, "the_same_rise_by_the_structures'_B3LYP-D4_kJ_per_mol": 111.8}, "rates": [{"celsius": 25, "barrier_by_ωB97M-V_kJ_per_mol": 108.6, "log10_of_the_rate_per_second_with_1_mol_per_L_of_etchant": {"ωB97M-V": -6.2, "PBE0-D3(BJ)": -6.4, "r²SCAN-D4": -5.3, "LC-ωPBE-D3(BJ)": -6.0, "CCSD(T)": -8.9, "ωB97M-V in C-PCM": -8.3}, "log10_of_the_dilute_rate_constant_from_the_separate_reactants_by_ωB97M-V_L_per_mol_s": -6.2}, {"celsius": 80, "barrier_by_ωB97M-V_kJ_per_mol": 120.8, "log10_of_the_rate_per_second_with_1_mol_per_L_of_etchant": {"ωB97M-V": -5.0, "PBE0-D3(BJ)": -5.1, "r²SCAN-D4": -4.2, "LC-ωPBE-D3(BJ)": -4.8, "CCSD(T)": -7.2, "ωB97M-V in C-PCM": -6.7}}, {"celsius": 160, "barrier_by_ωB97M-V_kJ_per_mol": 138.2, "log10_of_the_rate_per_second_with_1_mol_per_L_of_etchant": {"ωB97M-V": -3.7, "PBE0-D3(BJ)": -3.8, "r²SCAN-D4": -3.0, "LC-ωPBE-D3(BJ)": -3.5, "CCSD(T)": -5.5, "ωB97M-V in C-PCM": -5.1}}], "another_path": {"mechanism": "associative: the centre takes a new group, and the bond breaks afterwards", "points": ["the reactants' complex", "saddle 1", "intermediate 1", {"point": "saddle 3", "what": "Between the two ends of its descents, H24 moves from O9 to O11 and H26 moves from O10 to O12.", "unstable_mode_per_cm": "530i", "that_mode_mostly_changes": ["O11–H24", "O9–H24"], "free_energy_at_25_C_kJ_per_mol": {"ωB97M-V": 100.6, "PBE0-D3(BJ)": 97.5, "r²SCAN-D4": 88.8, "CCSD(T)": 113.9, "ωB97M-V in C-PCM": 118.4}, "energy_without_thermal_terms_by_ωB97M-V_kJ_per_mol": 23.7, "note": "By ωB97M-V, with the thermal terms, it lies under a neighbouring minimum, and so is no barrier from that side.", "centre": "Si3", "centre's_charge": 1.92, "centre's_neighbours": [{"atoms": "Si3–F8", "group": "F, which leaves", "length_ang": 1.719, "bond_order": 0.49, "charge": -0.62, "hydrogen_bonds_accepted": 0}, {"atoms": "Si3–O2", "group": "O(Si)", "length_ang": 1.653, "bond_order": 0.69, "charge": -1.0, "hydrogen_bonds_accepted": 0, "angle_from_the_leaving_atom": 91}, {"atoms": "Si3–O4", "group": "O(Si)", "length_ang": 1.673, "bond_order": 0.67, "charge": -0.99, "hydrogen_bonds_accepted": 1, "angle_from_the_leaving_atom": 91}, {"atoms": "Si3–O6", "group": "O(Si)", "length_ang": 1.73, "bond_order": 0.57, "charge": -1.0, "hydrogen_bonds_accepted": 1, "angle_from_the_leaving_atom": 171}, {"atoms": "Si3–O10", "group": "OH₂", "length_ang": 1.753, "bond_order": 0.54, "charge": -0.7, "hydrogen_bonds_accepted": 0, "angle_from_the_leaving_atom": 84}], "other_changing_bonds": [{"atoms": "O9–H24", "length_ang": 1.199, "bond_order": 0.42}, {"atoms": "O10–H26", "length_ang": 1.077, "bond_order": 0.55}, {"atoms": "O11–H24", "length_ang": 1.219, "bond_order": 0.41}, {"atoms": "O12–H26", "length_ang": 1.39, "bond_order": 0.27}]}, {"point": "intermediate 2", "what": "an adduct", "molecules": "Si₄H₁₀O₄F⁻ + 2 H₃O⁺ + H₂O", "free_energy_at_25_C_kJ_per_mol": {"ωB97M-V": 101.1, "PBE0-D3(BJ)": 101.4, "r²SCAN-D4": 92.1, "CCSD(T)": 114.5, "ωB97M-V in C-PCM": 117.8}, "energy_without_thermal_terms_by_ωB97M-V_kJ_per_mol": 16.1, "centre": "Si3", "centre's_charge": 1.91, "centre's_neighbours": [{"atoms": "Si3–F8", "group": "F, which leaves", "length_ang": 1.749, "bond_order": 0.46, "charge": -0.62, "hydrogen_bonds_accepted": 0}, {"atoms": "Si3–O2", "group": "O(Si)", "length_ang": 1.701, "bond_order": 0.59, "charge": -1.04, "hydrogen_bonds_accepted": 0, "angle_from_the_leaving_atom": 176}, {"atoms": "Si3–O4", "group": "O(Si)", "length_ang": 1.703, "bond_order": 0.61, "charge": -0.97, "hydrogen_bonds_accepted": 1, "angle_from_the_leaving_atom": 88}, {"atoms": "Si3–O6", "group": "O(Si)", "length_ang": 1.663, "bond_order": 0.69, "charge": -1.01, "hydrogen_bonds_accepted": 0, "angle_from_the_leaving_atom": 90}, {"atoms": "Si3–O10", "group": "OH", "length_ang": 1.707, "bond_order": 0.62, "charge": -0.81, "hydrogen_bonds_accepted": 1, "angle_from_the_leaving_atom": 87}]}, {"point": "saddle 4", "what": "Between the two ends of its descents, Si3–F8 breaks and H22 moves from O12 to F8.", "unstable_mode_per_cm": "217i", "that_mode_mostly_changes": ["Si3–F8", "F8–H22", "O12–H22"], "free_energy_at_25_C_kJ_per_mol": {"ωB97M-V": 110.5, "PBE0-D3(BJ)": 111.3, "r²SCAN-D4": 102.6, "CCSD(T)": 126.0, "ωB97M-V in C-PCM": 126.4}, "energy_without_thermal_terms_by_ωB97M-V_kJ_per_mol": 33.0, "centre": "Si3", "centre's_charge": 1.91, "centre's_neighbours": [{"atoms": "Si3–F8", "group": "F, which leaves", "length_ang": 2.13, "bond_order": 0.23, "charge": -0.57, "hydrogen_bonds_accepted": 1}, {"atoms": "Si3–O2", "group": "O(Si)", "length_ang": 1.635, "bond_order": 0.71, "charge": -1.01, "hydrogen_bonds_accepted": 0, "angle_from_the_leaving_atom": 82}, {"atoms": "Si3–O4", "group": "O(Si)", "length_ang": 1.631, "bond_order": 0.73, "charge": -1.01, "hydrogen_bonds_accepted": 0, "angle_from_the_leaving_atom": 82}, {"atoms": "Si3–O6", "group": "O(Si)", "length_ang": 1.674, "bond_order": 0.64, "charge": -1.03, "hydrogen_bonds_accepted": 0, "angle_from_the_leaving_atom": 176}, {"atoms": "Si3–O11", "group": "OH", "length_ang": 1.678, "bond_order": 0.66, "charge": -0.82, "hydrogen_bonds_accepted": 1, "angle_from_the_leaving_atom": 79}], "other_changing_bonds": [{"atoms": "F8–H22", "length_ang": 1.212, "bond_order": 0.34}, {"atoms": "O12–H22", "length_ang": 1.141, "bond_order": 0.48}]}, "the products' complex"], "barrier_at_25_C_kJ_per_mol": {"ωB97M-V": 110.5, "PBE0-D3(BJ)": 111.3, "r²SCAN-D4": 102.6, "LC-ωPBE-D3(BJ)": 111.7, "CCSD(T)": 126.0, "ωB97M-V in C-PCM": 126.4}}, "net_reaction": {"about": "That bond's reaction with the neutral reagent, between separate molecules in the continuum with no explicit water, each at 1 mol/L but for water, which is pure. Against eight measured equilibria, ωB97M-V's net reactions are 28 kJ/mol (109%) too favourable for the four in which HF replaces a borate's OH, and 6 (47%) off on average for the rest. Against the NBS tables (Wagman et al., J. Phys. Chem. Ref. Data 11, Suppl. 2, 1982), ωB97M-V in SMD hydrates a lone HF 14 kJ/mol (43%) too weakly, and a water 4 kJ/mol (16%) too strongly, which by itself makes the side with HF too high.", "smiles": "F[Si](O[SiH3])(O[SiH3])O[SiH3] + O >> F + O[Si](O[SiH3])(O[SiH3])O[SiH3]", "free_energy_at_25_C_kJ_per_mol": {"ωB97M-V": 32.2, "PBE0-D3(BJ)": 30.5, "r²SCAN-D4": 34.5, "CCSD(T)": 33.7, "ωB97M-V in C-PCM": 30.3}, "energy_without_thermal_terms_by_ωB97M-V_kJ_per_mol": 39.8}, "other_saddles_or_held_points": {"about": "These are the structures' own B3LYP-D4 energies, with no thermal terms, above the reactants' complex. None is on the paths above.", "list": [{"between": ["an adduct", "an adduct"], "is_a_saddle": true, "energy_kJ_per_mol": 52.6, "changing_bonds_ang": ["O–H 1.19", "O–H 1.22"]}, {"between": ["intermediate 1", "an adduct"], "is_a_saddle": true, "energy_kJ_per_mol": 57.3, "changing_bonds_ang": ["O–H 1.25", "O–H 1.17"]}, {"between": ["intermediate 2", "an adduct"], "is_a_saddle": true, "energy_kJ_per_mol": 65.2, "changing_bonds_ang": ["O–H 2.09"]}, {"between": ["intermediate 1", "an adduct"], "is_a_saddle": true, "energy_kJ_per_mol": 68.0, "changing_bonds_ang": ["O–H 1.95", "O–H 1.08", "O–H 1.39"]}, {"between": ["the products' complex", "an adduct"], "is_a_saddle": true, "energy_kJ_per_mol": 80.7, "changing_bonds_ang": ["Si–F 2.12", "O–H 1.54", "F–H 1.25", "O–H 1.03", "O–H 1.12"]}]}, "starts_in_the_search": 9325, "series": ["Si–F, with OH or OSiH₃ on the centre, in which what changes is the number of OSiH₃ groups on the centre", "Si(OSiH₃)₃–F with each etchant"], "structures_ang": {"the separate cluster": ["F -1.086 2.367 -0.563", "Si -0.433 0.937 -0.238", "O 0.934 1.213 0.558", "Si 2.558 0.988 0.772", "O -1.490 0.125 0.658", "Si -1.911 -0.629 2.069", "O -0.168 0.209 -1.644", "Si -0.313 -1.086 -2.662", "H 3.202 2.317 0.859", "H 2.765 0.236 2.030", "H 3.104 0.226 -0.376", "H -2.403 -1.984 1.737", "H -2.980 0.158 2.723", "H -0.724 -0.715 2.952", "H 1.004 -1.755 -2.765", "H -0.735 -0.583 -3.988", "H -1.322 -2.026 -2.122"], "the reactants' complex": ["Si -1.388 0.079 -2.983", "O -0.224 0.138 -1.784", "Si 0.840 -0.732 -0.942", "O 1.795 0.227 -0.066", "Si 2.996 1.387 -0.144", "O 0.083 -1.795 0.006", "Si 0.317 -3.077 1.054", "F 1.757 -1.546 -1.978", "O -2.654 -0.653 0.321", "O -0.417 2.687 -0.237", "O -1.486 1.246 1.605", "O 0.556 0.089 2.656", "H -2.073 -1.230 -2.928", "H -2.328 1.187 -2.718", "H -0.719 0.260 -4.290", "H 2.911 2.170 1.106", "H 4.303 0.702 -0.247", "H 2.764 2.243 -1.328", "H -0.810 -3.059 2.008", "H 1.612 -2.905 1.747", "H 0.314 -4.327 0.264", "H -0.687 0.808 2.074", "H -1.928 -1.285 0.172", "H -3.322 -1.142 0.827", "H -0.964 3.416 -0.571", "H -0.334 2.063 -0.980", "H -1.994 0.499 1.123", "H -1.099 1.862 0.883", "H 0.958 0.555 3.407", "H 1.217 0.130 1.942"], "saddle 1": ["Si -2.016 -1.874 -0.645", "O -0.613 -1.045 -0.372", "Si 0.432 -0.038 -1.080", "O 1.950 -0.539 -1.342", "Si 2.959 -0.983 -2.576", "O 0.213 1.554 -0.764", "Si 0.262 2.926 -1.713", "F -0.132 -0.067 -2.635", "O 1.274 0.023 1.104", "O -2.156 -0.047 2.402", "O -0.192 -1.653 2.813", "O -1.151 2.077 1.614", "H -2.244 -2.751 0.524", "H -3.140 -0.921 -0.797", "H -1.886 -2.694 -1.872", "H 4.274 -1.291 -1.972", "H 3.092 0.130 -3.544", "H 2.421 -2.182 -3.260", "H 0.439 4.068 -0.791", "H -1.007 3.063 -2.462", "H 1.403 2.828 -2.651", "H -0.541 2.443 2.275", "H 0.820 -0.618 1.693", "H 2.197 -0.272 1.069", "H -1.409 -0.707 2.629", "H -2.684 0.110 3.205", "H 0.113 -1.738 3.731", "H -0.365 -2.559 2.507", "H -0.597 1.877 0.825", "H -1.717 0.879 2.085"], "intermediate 1": ["Si 2.291 1.340 1.191", "O 0.986 0.341 1.019", "Si 0.567 -0.906 0.044", "O -0.452 -0.576 -1.215", "Si -1.894 -1.178 -1.783", "O 0.779 -2.453 0.530", "Si 1.879 -3.661 0.281", "F 1.957 -0.834 -0.901", "O 0.083 2.009 -2.062", "O -2.241 1.425 1.307", "O -1.123 -1.024 1.148", "O -0.658 3.061 0.056", "H 2.539 2.106 -0.052", "H 3.499 0.551 1.535", "H 1.977 2.273 2.296", "H -1.994 -2.622 -1.471", "H -3.027 -0.443 -1.177", "H -1.892 -0.969 -3.248", "H 3.220 -3.247 0.758", "H 1.414 -4.833 1.057", "H 1.948 -4.011 -1.157", "H -3.115 1.378 0.881", "H 1.034 2.151 -2.197", "H -0.338 2.623 -0.873", "H -2.412 1.738 2.212", "H -0.023 1.042 -1.906", "H -1.556 -0.144 1.313", "H -1.017 -1.459 2.009", "H -1.134 3.889 -0.132", "H -1.299 2.430 0.536"], "saddle 2": ["Si -0.008 2.547 -0.472", "O -0.164 1.105 0.341", "Si -0.693 -0.404 0.075", "O -0.305 -1.473 1.205", "Si 0.829 -2.592 1.667", "O -0.968 -0.821 -1.452", "Si -0.228 -1.252 -2.873", "F 1.480 -0.779 -0.589", "O 1.754 1.262 2.594", "O -3.921 1.084 -0.896", "O 3.111 0.515 0.494", "O -2.389 -0.241 0.509", "H 0.482 3.540 0.506", "H -1.333 2.946 -1.005", "H 0.954 2.386 -1.584", "H 0.236 -3.319 2.813", "H 2.074 -1.922 2.097", "H 1.096 -3.535 0.560", "H 0.665 -0.170 -3.341", "H -1.325 -1.443 -3.850", "H 0.514 -2.520 -2.708", "H 2.682 0.798 1.368", "H 0.879 1.214 2.169", "H 1.729 0.596 3.300", "H -3.459 1.870 -1.237", "H -4.198 0.585 -1.684", "H 2.312 -0.148 -0.064", "H 3.884 -0.030 0.719", "H -3.061 0.334 -0.108", "H -2.628 -0.132 1.446"], "the products' complex": ["Si -1.861 0.961 -3.616", "O -1.506 0.656 -2.030", "Si -0.585 -0.039 -0.907", "O 0.221 -1.284 -1.545", "Si 1.598 -2.192 -1.627", "O 0.443 0.993 -0.222", "Si 1.026 2.518 0.024", "F 0.674 1.230 3.200", "O -0.093 -2.330 1.969", "O -1.605 0.950 2.614", "O 1.849 -0.835 2.310", "O -1.547 -0.570 0.332", "H -1.161 -0.020 -4.477", "H -1.417 2.334 -3.947", "H -3.326 0.843 -3.788", "H 2.620 -1.616 -0.719", "H 2.089 -2.178 -3.023", "H 1.276 -3.576 -1.212", "H 0.072 3.289 0.853", "H 1.200 3.186 -1.287", "H 2.330 2.400 0.710", "H -0.716 -1.833 1.393", "H 1.036 -1.515 2.130", "H 0.112 -3.154 1.499", "H -0.360 1.128 2.932", "H -2.023 1.803 2.411", "H 1.442 0.023 2.662", "H 2.273 -0.629 1.456", "H -2.411 -0.961 0.123", "H -1.653 0.416 1.781"], "saddle 3": ["Si -0.908 -0.120 3.625", "O -0.542 0.253 2.060", "Si 0.014 -0.506 0.701", "O -1.075 -1.145 -0.397", "Si -2.047 -2.497 -0.228", "O 0.186 1.003 -0.128", "Si -0.211 2.500 0.475", "F 0.100 -2.007 1.533", "O 0.982 1.040 -2.609", "O 1.714 -0.783 0.375", "O -0.740 -0.583 -3.030", "O 3.339 0.509 -0.954", "H 0.290 -0.631 4.334", "H -1.362 1.135 4.266", "H -1.992 -1.129 3.688", "H -2.765 -2.454 1.064", "H -1.255 -3.742 -0.345", "H -3.013 -2.423 -1.347", "H 0.093 3.445 -0.629", "H -1.650 2.605 0.805", "H 0.614 2.865 1.649", "H 0.735 1.130 -1.630", "H 0.830 1.904 -3.029", "H 0.133 0.262 -2.946", "H 2.122 -1.613 0.673", "H 2.402 -0.176 -0.189", "H -0.957 -0.767 -2.074", "H -1.540 -0.197 -3.428", "H 2.882 0.792 -1.768", "H 3.621 1.329 -0.515"], "intermediate 2": ["Si -0.591 -1.130 -2.252", "O -0.116 -0.610 -0.783", "Si -0.859 0.153 0.543", "O 0.238 1.453 0.470", "Si 0.250 2.859 1.383", "O -2.336 0.279 -0.211", "Si -3.814 0.889 0.185", "F -1.536 0.888 1.979", "O 1.410 -2.701 1.003", "O -0.444 -1.180 1.525", "O 2.960 -1.470 -0.744", "O 2.244 1.007 -1.023", "H 0.583 -1.764 -2.906", "H -1.058 -0.015 -3.117", "H -1.678 -2.141 -2.166", "H 1.345 3.669 0.798", "H 0.557 2.584 2.803", "H -1.029 3.588 1.247", "H -3.739 2.339 0.484", "H -4.401 0.176 1.346", "H -4.690 0.686 -0.994", "H 0.572 -2.044 1.224", "H 1.070 -3.517 0.593", "H 2.008 -2.249 0.324", "H 1.413 1.186 -0.421", "H -0.650 -1.101 2.469", "H 2.545 0.037 -0.901", "H 2.873 -1.903 -1.613", "H 2.973 1.589 -0.740", "H 3.899 -1.558 -0.506"], "saddle 4": ["Si 1.462 -2.264 -0.125", "O 0.624 -0.864 -0.376", "Si 0.699 0.655 0.225", "O 1.178 1.855 -0.769", "Si 0.648 2.695 -2.090", "O 2.062 0.539 1.190", "Si 3.577 1.173 1.186", "F -1.107 0.857 -0.887", "O -2.665 -2.296 0.587", "O -2.682 0.022 1.744", "O -0.396 1.004 1.446", "O -2.098 -1.107 -1.722", "H 1.335 -2.697 1.287", "H 2.895 -2.085 -0.460", "H 0.868 -3.287 -1.014", "H 0.330 1.788 -3.216", "H 1.774 3.574 -2.486", "H -0.523 3.539 -1.760", "H 4.338 0.525 2.280", "H 4.262 0.910 -0.105", "H 3.542 2.638 1.421", "H -1.616 -0.148 -1.333", "H -3.496 -2.795 0.662", "H -1.969 -2.890 0.920", "H -1.739 0.452 1.584", "H -2.697 -0.906 1.317", "H -3.350 0.569 1.290", "H 0.019 1.078 2.321", "H -2.355 -1.648 -0.920", "H -2.920 -0.888 -2.195"]}, "run_times": ["search by a learned potential (OrbMol-v2) plus a model of solvation (30 atoms): 1,231 s on 32 vCPUs (AMD EPYC).", "convergence of saddles, with the descents to their ends, by B3LYP-D4 in C-PCM water, in PySCF, 10 runs (30 atoms): 414 to 2,811 s each on 16 vCPUs (AMD EPYC, Intel Xeon).", "relaxation of the lowest candidates by B3LYP-D4 in C-PCM water, in PySCF, 4 runs (30 atoms): 478 to 831 s each on 16 vCPUs (AMD EPYC, Intel Xeon).", "vibrations by B3LYP-D4 in C-PCM water, in PySCF, 9 runs (30 atoms): 576 to 870 s each on 32 vCPUs (AMD EPYC, Intel Xeon).", "search by a learned potential (OrbMol-v2) plus a model of solvation, 3 runs (13 to 18 atoms): 192 to 310 s each on 16 vCPUs (AMD EPYC).", "relaxation of the lowest candidates by B3LYP-D4 in C-PCM water, in PySCF, 2 runs (17 to 18 atoms): 213 to 395 s each on 8 vCPUs (AMD EPYC).", "vibrations by B3LYP-D4 in C-PCM water, in PySCF, 2 runs (17 to 18 atoms): 227 to 315 s each on 16 vCPUs (AMD EPYC).", "relaxation of the lowest candidates by B3LYP-D4 in C-PCM water, in PySCF, 3 runs (2 to 13 atoms): 12 to 107 s each on 4 vCPUs (AMD EPYC).", "vibrations by B3LYP-D4 in C-PCM water, in PySCF, 3 runs (2 to 13 atoms): 7 to 149 s each on 4 vCPUs (AMD EPYC, Intel Xeon).", "search by a learned potential (OrbMol-v2) plus a model of solvation, 2 runs (2 to 3 atoms): 10 to 11 s each on 4 vCPUs (AMD EPYC).", "def2-TZVPD single points in PySCF, in four functionals in SMD water, and in ωB97M-V also in C-PCM and a vacuum, 8 runs (30 atoms): 481 to 834 s each on 8 vCPUs (AMD EPYC, Intel Xeon).", "def2-TZVPD single points in PySCF, in four functionals in SMD water, and in ωB97M-V also in C-PCM and a vacuum, 5 runs (2 to 18 atoms): 11 to 286 s each on 4 vCPUs (AMD EPYC)."]}